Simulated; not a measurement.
{"material": "Cmcm Nb₂B₃(010) on Fm-3m Pd(110)", "family": "joints between two conductors", "design": {"substrate": "Pd", "film": "Nb2B3", "fit": 1}, "method": "One abrupt interface between two stoichiometric slabs in vacuum, at 0 K, with the film strained to the substrate. Indices are on the axes of each space group's standard setting. Each crystal was relaxed beforehand in r²SCAN+rVV10 in VASP. The learned potential PET-MAD ranked its faces and endings, and with D3 chose the arrangement, and but for magnetic metals and some other magnets set the film's thinning and inner displacements and each slab's far face, which DFT holds as they are. r²SCAN+rVV10 in our DFT code (PAW, 480 eV, dipole correction) relaxed up to 6 Å on each side of the interface, and the same atoms of each slab alone, for up to three pairs of endings. The values are those of the pair with the highest work of separation less the cost of its two cuts, which is the potential's less what the bare slabs gain in DFT.", "check_against_measurements": {"summary": "The works were compared with published values for 30 pairs. The 6 pairs of solid elements, whose values rest on estimated surface energies, were 0.27 J/m² off (root mean square), but the 24 of a metal on a carbide, nitride or boride, mostly measured as liquid drops and then raised by 28% (the median by which the solid metals' calculated surface energies exceed their liquids' measured surface tensions), were 1.3 J/m² too high on average, and their differences hardly beat predicting none (1.15 against 1.26 J/m²). The work functions of 41 faces, nearly all of elements, were 0.31 eV off, and 0.11 eV too low on average. Works between other compounds, and the distance, are unchecked. About a fifth of the library was added after this comparison: most of its magnets, ordered alloys and semimetals, every crystal of over 24 atoms, and those with Pr, Nd or a noble gas.", "properties": {"work of separation": {"bar": "missed, with an error in a change of 1.18 J/m², against a bar of 0.45 and 1.44 for predicting no change", "least_change_taken_as_resolved": "1.45 J/m²"}, "contact potential": {"bar": "missed, with an error in a change of 0.41 eV, against a bar of 0.30 and 0.82 for predicting no change", "least_change_taken_as_resolved": "0.45 eV"}}}, "warnings": ["Nothing tests how far the two crystals would react in time, or whether this interface could be grown. Other faces, endings or oxygen contents can give very different values."], "caution": "Some of these results are doubtful; see the notes after them.", "substrate": {"formula": "Pd", "space_group": "Fm-3m", "lattice_lengths_A": [3.897, 3.897, 3.897], "face": "(110)", "cells_in_the_ending": 1, "outer_planes_before_relaxing": "Pd, Pd at 1.4 Å, Pd at 2.8 Å", "bare_work_function_eV": 4.87}, "film": {"formula": "Nb2B3", "space_group": "Cmcm", "lattice_lengths_A": [3.302, 19.476, 3.123], "face": "(010)", "cells_in_the_ending": 1, "outer_planes_before_relaxing": "Nb, B at 0.7 Å, B at 1.7 Å, Nb at 2.6 Å", "on_the_relaxed_bare_face": "each element's outermost atom lies at a depth of 0.0 Å for Nb and 0.6 Å for B", "note": "The lattice lengths are the unstrained crystal's, and the bare levels the strained film's.", "bare_work_function_eV": 3.98}, "fit": "6 cells of Nb₂B₃(010) on 6 of Pd(110), with [100] along [1-1-1], in 64.4 Å² and 174 atoms; the film is strained by +2.2% and +1.9% in the plane and −0.8% along its normal", "values": {"work_of_separation_J_per_m2": 4.82, "shortest_distance_across_A": 2.22, "contact_potential_eV": -0.89}, "standard_errors": {}, "definitions": {"work_of_separation_J_per_m2": "The energy to part the interface into two relaxed slabs, with the film still strained.", "shortest_distance_across_A": "The shortest distance between an atom of the substrate and one of the film.", "contact_potential_eV": "The film's work function less the substrate's, on the bare faces that join."}, "search": ["the learned potential PET-MAD, with D3's dispersion, relaxed 32 placings, and has a work of separation of 5.03 J/m² for this one", "Nb₂B₃ ends, before relaxing and in one cell of its face, in Nb, B at 0.7 Å, B at 1.7 Å, Nb at 2.6 Å"], "other_endings": [], "bonding": "shortest distance across 2.22 Å (B–Pd, the film's atom first); contacts within 1.17 times their covalent radii and 0.7 Å of both atoms' shortest: B–Pd 7.8 per nm² at 2.22–2.29 Å, Nb–Pd 34.1 per nm² at 2.57–3.06 Å", "structure": {"cell_A": [[5.512, 3.897, 0.0], [-5.512, 7.794, 0.0], [0.0, 0.0, 43.2]], "symbols": "Pd Pd Pd Pd Pd Pd Pd Pd Pd Pd Pd Pd Pd Pd Pd Pd Pd Pd Pd Pd Pd Pd Pd Pd Pd Pd Pd Pd Pd Pd Pd Pd Pd Pd Pd Pd Pd Pd Pd Pd Pd Pd Pd Pd Pd Pd Pd Pd Pd Pd Pd Pd Pd Pd Nb B B Nb B B Nb B B Nb Nb B B Nb B B Nb B B Nb Nb B B Nb B B Nb B B Nb Nb B B Nb B B Nb B B Nb Nb B B Nb B B Nb B B Nb Nb B B Nb B B Nb B B Nb Nb B B Nb B B Nb B B Nb Nb B B Nb B B Nb B B Nb Nb B B Nb B B Nb B B Nb Nb B B Nb B B Nb B B Nb Nb B B Nb B B Nb B B Nb Nb B B Nb B B Nb B B Nb", "substrate_atoms": 54, "positions_from_the_learned_potential_A": [[-2.75, 3.9, 6.58], [-1.37, 5.85, 7.85], [-2.75, 3.9, 9.26], [-1.38, 5.85, 10.63], [-2.76, 3.9, 11.98], [-1.38, 5.85, 13.42], [2.7, 7.73, 14.74], [-1.62, 4.61, 16.93], [1.37, 7.79, 17.76], [-2.75, 7.79, 6.58], [-1.37, 9.74, 7.85], [-2.75, 7.8, 9.26], [-1.38, 9.74, 10.63], [-2.76, 7.79, 11.98], [-1.38, 9.78, 13.35], [-2.73, 7.77, 14.66], [-1.54, 9.63, 16.05], [-3.3, 8.36, 17.8], [-5.5, 7.79, 6.58], [1.38, 1.95, 7.85], [-5.51, 7.8, 9.26], [1.38, 1.95, 10.63], [0.0, 0.0, 11.98], [1.38, 1.95, 13.27], [-0.01, 11.59, 14.85], [1.38, 1.95, 15.85], [-0.24, 10.7, 17.84], [0.01, 3.9, 6.58], [1.38, 5.85, 7.85], [0.01, 3.9, 9.26], [1.38, 5.85, 10.63], [0.0, 3.9, 11.98], [1.37, 5.84, 13.37], [-0.03, 3.92, 14.67], [1.08, 5.69, 16.21], [0.54, 3.33, 17.8], [0.01, 7.79, 6.58], [-4.13, 5.85, 7.85], [0.01, 7.8, 9.26], [-4.13, 5.85, 10.63], [0.0, 7.79, 11.98], [-4.12, 5.85, 13.36], [0.06, 7.86, 14.74], [-3.84, 6.0, 16.21], [-1.15, 7.08, 16.92], [2.76, 3.9, 6.58], [-1.37, 1.95, 7.85], [2.76, 3.9, 9.26], [-1.38, 1.95, 10.63], [2.76, 3.9, 11.98], [4.14, 5.81, 13.35], [2.76, 4.0, 14.85], [-1.22, 2.05, 16.05], [2.99, 4.88, 17.84], [-3.22, 8.44, 36.62], [2.75, 2.92, 35.95], [-1.84, 9.41, 35.01], [1.38, 1.94, 34.11], [-1.84, 9.41, 33.23], [2.75, 2.92, 32.34], [-3.22, 8.44, 31.48], [2.75, 2.92, 30.57], [-1.84, 9.41, 29.61], [1.37, 1.94, 28.9], [-1.84, 9.41, 27.06], [1.37, 1.95, 26.35], [-3.22, 8.44, 25.38], [2.75, 2.92, 24.48], [-3.22, 8.44, 23.61], [1.37, 1.94, 22.74], [-4.59, 7.46, 21.83], [1.37, 1.94, 20.96], [-3.23, 8.42, 20.07], [-0.03, 1.06, 19.31], [-0.46, 10.39, 36.62], [-0.0, 0.97, 35.95], [-4.6, 7.46, 35.01], [4.13, 3.89, 34.11], [-4.6, 7.47, 33.23], [-0.0, 0.97, 32.34], [-0.46, 10.39, 31.48], [-0.0, 0.97, 30.57], [-4.6, 7.46, 29.61], [4.13, 3.89, 28.9], [-4.6, 7.47, 27.06], [4.13, 3.89, 26.35], [-0.46, 10.39, 25.38], [-0.0, 0.97, 24.48], [-0.46, 10.39, 23.61], [4.13, 3.89, 22.73], [-1.84, 9.41, 21.85], [4.13, 3.89, 20.94], [-0.44, 10.4, 20.05], [2.78, 2.83, 19.31], [0.46, 3.24, 36.62], [0.91, 5.52, 35.95], [1.83, 4.22, 35.01], [-0.46, 4.54, 34.11], [1.83, 4.22, 33.23], [0.91, 5.52, 32.34], [0.46, 3.24, 31.48], [0.92, 5.52, 30.57], [1.83, 4.22, 29.61], [-0.46, 4.54, 28.9], [1.83, 4.22, 27.06], [-0.46, 4.54, 26.35], [0.46, 3.24, 25.38], [0.92, 5.52, 24.48], [0.46, 3.25, 23.61], [-0.46, 4.55, 22.73], [-0.92, 2.28, 21.85], [-0.47, 4.55, 20.94], [0.47, 3.27, 20.07], [-1.82, 3.56, 19.25], [3.21, 5.19, 36.62], [-1.84, 3.57, 35.95], [-0.92, 2.27, 35.01], [2.3, 6.49, 34.11], [-0.92, 2.27, 33.23], [-1.84, 3.57, 32.34], [3.21, 5.19, 31.48], [-1.84, 3.57, 30.57], [-0.92, 2.27, 29.61], [2.29, 6.49, 28.9], [-0.92, 2.27, 27.06], [2.29, 6.49, 26.35], [3.21, 5.19, 25.38], [-1.84, 3.57, 24.48], [3.21, 5.19, 23.61], [2.29, 6.49, 22.72], [1.83, 4.22, 21.83], [2.26, 6.48, 20.91], [3.19, 5.19, 20.05], [0.81, 5.56, 19.21], [-1.38, 5.84, 36.62], [-0.92, 8.11, 35.95], [-0.0, 6.82, 35.01], [-2.3, 7.14, 34.11], [-0.0, 6.82, 33.23], [-0.92, 8.11, 32.34], [-1.38, 5.84, 31.48], [-0.92, 8.12, 30.57], [-0.0, 6.82, 29.61], [-2.3, 7.14, 28.9], [-0.0, 6.82, 27.06], [-2.3, 7.14, 26.35], [-1.38, 5.84, 25.38], [-0.92, 8.12, 24.48], [-1.38, 5.84, 23.61], [-2.3, 7.14, 22.73], [-2.76, 4.86, 21.84], [-2.3, 7.13, 20.94], [-1.38, 5.84, 20.08], [-3.57, 6.12, 19.21], [1.38, 7.79, 36.62], [-3.68, 6.16, 35.95], [-2.76, 4.87, 35.01], [0.46, 9.09, 34.11], [-2.76, 4.87, 33.23], [-3.68, 6.17, 32.34], [1.38, 7.79, 31.48], [-3.68, 6.17, 30.57], [-2.76, 4.87, 29.61], [0.45, 9.09, 28.9], [-2.76, 4.87, 27.06], [0.46, 9.09, 26.35], [1.37, 7.79, 25.38], [-3.68, 6.17, 24.48], [1.37, 7.79, 23.61], [0.46, 9.09, 22.72], [0.0, 6.83, 21.84], [0.48, 9.1, 20.91], [1.37, 7.79, 20.03], [-0.94, 8.13, 19.25]], "relaxed_positions_A": [[-2.75, 3.9, 6.58], [-1.37, 5.85, 7.85], [-2.75, 3.9, 9.26], [-1.38, 5.85, 10.63], [-2.76, 3.9, 11.98], [-1.38, 5.85, 13.41], [2.7, 7.76, 14.74], [-1.62, 4.61, 16.94], [1.38, 7.79, 17.82], [-2.75, 7.79, 6.58], [-1.37, 9.74, 7.85], [-2.75, 7.8, 9.26], [-1.38, 9.74, 10.63], [-2.76, 7.79, 11.98], [-1.38, 9.77, 13.35], [-2.72, 7.74, 14.69], [-1.52, 9.64, 16.01], [-3.29, 8.37, 17.83], [-5.5, 7.79, 6.58], [1.38, 1.95, 7.85], [-5.51, 7.8, 9.26], [1.38, 1.95, 10.63], [0.0, 0.0, 11.98], [1.38, 1.95, 13.29], [-0.01, 11.6, 14.84], [1.38, 1.95, 15.86], [-0.3, 10.64, 17.9], [0.01, 3.9, 6.58], [1.38, 5.85, 7.85], [0.01, 3.9, 9.26], [1.38, 5.85, 10.63], [0.0, 3.9, 11.98], [1.38, 5.84, 13.38], [-0.03, 3.95, 14.69], [1.13, 5.69, 16.23], [0.53, 3.31, 17.83], [0.01, 7.79, 6.58], [-4.13, 5.85, 7.85], [0.01, 7.8, 9.26], [-4.13, 5.85, 10.63], [0.0, 7.79, 11.98], [-4.13, 5.85, 13.38], [0.06, 7.83, 14.74], [-3.89, 6.0, 16.23], [-1.14, 7.08, 16.94], [2.76, 3.9, 6.58], [-1.37, 1.95, 7.85], [2.76, 3.9, 9.26], [-1.38, 1.95, 10.63], [2.76, 3.9, 11.98], [4.14, 5.82, 13.35], [2.76, 3.99, 14.84], [-1.24, 2.05, 16.02], [3.05, 4.94, 17.9], [-3.22, 8.44, 36.7], [2.75, 2.92, 36.02], [-1.84, 9.41, 35.08], [1.38, 1.94, 34.18], [-1.84, 9.41, 33.3], [2.75, 2.92, 32.41], [-3.22, 8.44, 31.55], [2.75, 2.92, 30.64], [-1.84, 9.41, 29.68], [1.37, 1.95, 28.97], [-1.84, 9.41, 27.13], [1.37, 1.95, 26.42], [-3.22, 8.44, 25.46], [2.75, 2.92, 24.55], [-3.22, 8.44, 23.68], [1.38, 1.95, 22.8], [-4.59, 7.47, 21.9], [1.38, 1.95, 21.01], [-3.23, 8.42, 20.11], [-0.02, 1.06, 19.35], [-0.46, 10.39, 36.7], [-0.0, 0.97, 36.02], [-4.6, 7.46, 35.08], [4.13, 3.89, 34.18], [-4.6, 7.47, 33.3], [-0.0, 0.97, 32.41], [-0.46, 10.39, 31.55], [-0.0, 0.97, 30.64], [-4.6, 7.46, 29.68], [4.13, 3.89, 28.97], [-4.6, 7.47, 27.13], [4.13, 3.89, 26.42], [-0.46, 10.39, 25.46], [-0.0, 0.97, 24.55], [-0.46, 10.39, 23.67], [4.13, 3.89, 22.79], [-1.83, 9.41, 21.92], [4.13, 3.89, 20.99], [-0.43, 10.39, 20.1], [2.77, 2.84, 19.35], [0.46, 3.24, 36.7], [0.91, 5.52, 36.02], [1.83, 4.22, 35.08], [-0.46, 4.54, 34.18], [1.83, 4.22, 33.3], [0.91, 5.52, 32.41], [0.46, 3.24, 31.55], [0.92, 5.52, 30.64], [1.83, 4.22, 29.68], [-0.46, 4.54, 28.97], [1.83, 4.22, 27.13], [-0.46, 4.54, 26.42], [0.46, 3.24, 25.46], [0.92, 5.52, 24.55], [0.46, 3.25, 23.68], [-0.46, 4.55, 22.8], [-0.93, 2.27, 21.92], [-0.46, 4.55, 21.0], [0.47, 3.26, 20.11], [-1.81, 3.6, 19.3], [3.21, 5.19, 36.7], [-1.84, 3.57, 36.02], [-0.92, 2.27, 35.08], [2.3, 6.49, 34.18], [-0.92, 2.27, 33.3], [-1.84, 3.57, 32.41], [3.21, 5.19, 31.55], [-1.84, 3.57, 30.64], [-0.92, 2.27, 29.68], [2.29, 6.49, 28.97], [-0.92, 2.27, 27.13], [2.29, 6.49, 26.42], [3.21, 5.19, 25.46], [-1.84, 3.57, 24.55], [3.21, 5.19, 23.67], [2.29, 6.49, 22.78], [1.83, 4.22, 21.9], [2.27, 6.48, 20.96], [3.18, 5.19, 20.1], [0.8, 5.56, 19.27], [-1.38, 5.84, 36.7], [-0.92, 8.11, 36.02], [-0.0, 6.82, 35.08], [-2.3, 7.14, 34.18], [-0.0, 6.82, 33.3], [-0.92, 8.11, 32.41], [-1.38, 5.84, 31.55], [-0.92, 8.12, 30.64], [-0.0, 6.82, 29.68], [-2.3, 7.14, 28.97], [-0.0, 6.82, 27.13], [-2.3, 7.14, 26.42], [-1.38, 5.84, 25.46], [-0.92, 8.12, 24.55], [-1.38, 5.84, 23.67], [-2.3, 7.14, 22.8], [-2.77, 4.86, 21.9], [-2.3, 7.14, 21.0], [-1.38, 5.84, 20.13], [-3.56, 6.13, 19.27], [1.38, 7.79, 36.7], [-3.68, 6.16, 36.02], [-2.76, 4.87, 35.08], [0.46, 9.09, 34.18], [-2.76, 4.87, 33.3], [-3.68, 6.17, 32.41], [1.38, 7.79, 31.55], [-3.68, 6.17, 30.64], [-2.76, 4.87, 29.68], [0.45, 9.09, 28.97], [-2.76, 4.87, 27.13], [0.46, 9.09, 26.42], [1.37, 7.79, 25.46], [-3.68, 6.17, 24.55], [1.38, 7.79, 23.67], [0.46, 9.1, 22.78], [0.01, 6.83, 21.9], [0.48, 9.1, 20.96], [1.38, 7.79, 20.08], [-0.95, 8.09, 19.3]], "largest_force_eV_per_A": 0.022}, "notes_on_the_results": {"warnings": ["The joined cell has rearranged, moving an atom of Pd in Pd by 1.5 Å, and another search could end elsewhere."]}, "run_times": ["structure search with the learned potential PET-MAD and D3 (174 atoms): 321 s on 16 vCPUs (Intel Xeon).", "r²SCAN+rVV10 relaxation of a slab in our DFT code, 3 runs (54 to 174 atoms): 116 to 911 s each on 16 vCPUs (Intel Xeon).", "r²SCAN+rVV10 single point of a slab in our DFT code (174 atoms): 400 s on 60 vCPUs (AMD EPYC).", "r²SCAN+rVV10 single point of a slab in our DFT code, 2 runs (54 to 120 atoms): 88 to 89 s each on 16 vCPUs (Intel Xeon)."]}